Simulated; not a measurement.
{"formula": "MgIrGa4", "space_group": "Pmma", "property": "Mössbauer parameters", "of": {"nucleus": "193Ir"}, "method": {"name": "r²SCAN", "program": "dft", "known_error": "These runs use's own PAW data, which differ from the ground state's."}, "notes": ["Spin–orbit coupling is left out, which can move the gradients at and beside Ir. In our tests it moved some heavy elements' by next to nothing, and Bi's in Bi₂Se₃ by over half."], "values": {"sites": {"Ir": {"isomer_shift_mm_per_s": 0.24, "quadrupole_splitting_mm_per_s": -0.67, "Vzz_1e21_V_per_m2": -4.25, "asymmetry": 0.39, "Vzz_axis": "along a"}}}, "structure": {"cell": {"a": 8.049, "b": 3.847, "c": 6.634}, "sites": [["Mg", "2e", 0.25, 0, 0.4057], ["Ir", "2e", 0.25, 0, 0.8031], ["Ga", "2a", 0, 0, 0], ["Ga", "2f", 0.25, 0.5, 0.0801], ["Ga", "4j", 0.0571, 0.5, 0.6814]], "relaxed_in": "r²SCAN", "starting_structure": "a guess, made by putting other elements into a known structure and scaling its cell"}, "ground_state": {"method": "r²SCAN", "program": "dft", "energy_above_hull_meV_per_atom": 36, "magnetic_order": "none"}, "notes_on_the_results": {"notes": ["The parameters are for atoms at rest. Velocities are for the γ ray of 73 keV. The splitting has the sign of eQVzz, for the ground level's tabulated quadrupole moment Q of +751 mb (Stone, IAEA, INDC(NDS)-0833, 2021).", "At Ir, a coarser mesh of k-points changes the quadrupole splitting by 0.06 mm/s.", "By Löwdin's projections in the DFT code, Ir's d orbitals hold 8.16 electrons, and dxy + dx²−y² − (dxz + dyz)/2 − dz² is +0.13, with z along the axis of Vzz. These counts move charge from anions to cations, so they compare only between sites with like neighbours, and to about 0.03 electron. A positive imbalance makes Vzz more positive, but uneven p orbitals, which aren't counted, often outweigh it.", "The isomer shift is against Ir metal, from the density at the nucleus by a straight line that is fitted to the measured shifts of 7 sites. So few sites make the known error itself unsure, and five of them are complex ions, which we calculated in salts of our own choice."]}, "run_times": {"this_property": ["r²SCAN single point with electric field gradients (12 atoms, 924 k-points): 1.8 min on 4 vCPUs (Intel Xeon).", "r²SCAN single point with electric field gradients on a coarser k-mesh as a check (12 atoms, 420 k-points): 18 s on 4 vCPUs (Intel Xeon).", "r²SCAN single point (12 atoms, 420 k-points): 47 s on 4 vCPUs (AMD EPYC).", "Together these used 12 vCPU-minutes."]}}